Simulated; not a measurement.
{"formula": "Mg4Pt3Au", "space_group": "P4/mmm", "property": "surface energy and work function", "of": {"face": "(0 0 1)", "termination": "half a plane of Au, with Mg at 1.89 Å beneath it as cut"}, "method": {"name": "r²SCAN on a slab", "program": "dft", "known_error": "In our r²SCAN tests, work functions were 0.2 eV too low on average and up to 0.7 (37 faces of 16 crystals), and five elements' mean surface energies within 21% of measurement; compounds' are untested."}, "notes": ["The surface stress is rough: in our test on one face of a metal, it went from 0.8 to 1.9 N/m with the mesh and the thickness.", "The cut leaves half of one plane on each side, and a face that ends in a whole plane can have very different values.", "The cut breaks 43.9 Mg–Au (2.85 Å) and 11.0 Au–Au (3.02 Å) bonds per nm², for the two new faces together.", "The slab is bare and stoichiometric. A learned potential (PET-OMat) chose its cut and starting positions, from which r²SCAN relaxed it. A reconstruction may have been missed, and no other thickness was tried.", "The values leave out spin–orbit coupling."], "values": {"surface_energy_J_per_m2": 1.19, "work_function_eV": 4.33, "tensile_surface_stress_averaged_over_directions_N_per_m": 1.1, "outer_atoms_move_out_from_slab_middle_A": {"Au": -0.15}}, "structure": {"cell": {"a": 3.018, "c": 14.001}, "sites": [["Mg", "2g", 0, 0, 0.1217], ["Mg", "2g", 0, 0, 0.3648], ["Pt", "1c", 0.5, 0.5, 0], ["Pt", "2h", 0.5, 0.5, 0.2449], ["Au", "1d", 0.5, 0.5, 0.5]], "relaxed_in": "r²SCAN", "starting_structure": "a guess, made by putting other elements into another crystal's structure, and relaxing or resizing it with learned potentials", "slab": {"atoms": 16, "thickness_A": 14.0, "surface_cell": {"a": 3.02, "b": 6.04, "gamma": 90.0}}}, "ground_state": {"method": "r²SCAN", "program": "dft", "energy_above_hull_meV_per_atom": 7, "magnetic_order": "none"}, "notes_on_the_results": {"notes": ["Another cut of this face gives 1.18 J/m², as the mean of its two sides."]}, "run_times": {"this_property": ["The learned potential PET-OMat, first guess at the structure, which DFT may not use (8 atoms): 13 s on 4 vCPUs (AMD EPYC).", "The learned potential PET-OMat, screening and relaxations of candidate slabs, 4 runs (at most 112 atoms): from 19 s (1 face) to 3.2 min (15 faces) on 16 vCPUs, summing to 4.7 min.", "r²SCAN relaxation in a fixed cell (8 atoms, 144 k-points, cell with vacuum, 4 steps): 15 s on 4 vCPUs (AMD EPYC).", "r²SCAN relaxation in a fixed cell, 7 runs (cell with vacuum): from 11 s (16 atoms, 72 k-points, 3 steps) to 2.7 min (64 atoms, 24 k-points, 4 steps) on 16 vCPUs, summing to 9.3 min.", "r²SCAN single point, 4 runs (8 atoms): from 22 s (324 k-points, cell with vacuum) to 46 s (1,584 k-points) on 4 vCPUs, summing to 2.2 min.", "r²SCAN single point, 9 runs: from 18 s (16 atoms, 162 k-points, cell with vacuum) to 2.6 min (64 atoms, 36 k-points, cell with vacuum) on 16 vCPUs, summing to 9.6 min.", "Together these used 6.5 vCPU-hours.", "These runs were for 8 cuts of its faces together."]}}